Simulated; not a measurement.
{"material": "Fm-3m HfN(100) on Pm-3n Nb₃Sn(100)", "family": "joints between two conductors", "design": {"substrate": "Nb3Sn", "film": "HfN", "fit": 1}, "method": "One abrupt interface between two stoichiometric slabs in vacuum, at 0 K, with the film strained to the substrate. Indices are on the axes of each space group's standard setting. Each crystal was relaxed beforehand in r²SCAN+rVV10 in VASP. The learned potential PET-MAD ranked its faces and endings, and with D3 chose the arrangement, and but for magnetic metals and some other magnets set the film's thinning and inner displacements and each slab's far face, which DFT holds as they are. r²SCAN+rVV10 in our DFT code (PAW, 480 eV, dipole correction) relaxed up to 6 Å on each side of the interface, and the same atoms of each slab alone, for up to three pairs of endings. The values are those of the pair with the highest work of separation less the cost of its two cuts, which is the potential's less what the bare slabs gain in DFT.", "check_against_measurements": {"summary": "The works were compared with published values for 30 pairs. The 6 pairs of solid elements, whose values rest on estimated surface energies, were 0.27 J/m² off (root mean square), but the 24 of a metal on a carbide, nitride or boride, mostly measured as liquid drops and then raised by 28% (the median by which the solid metals' calculated surface energies exceed their liquids' measured surface tensions), were 1.3 J/m² too high on average, and their differences hardly beat predicting none (1.15 against 1.26 J/m²). The work functions of 41 faces, nearly all of elements, were 0.31 eV off, and 0.11 eV too low on average. Works between other compounds, and the distance, are unchecked. About a fifth of the library was added after this comparison: most of its magnets, ordered alloys and semimetals, every crystal of over 24 atoms, and those with Pr, Nd or a noble gas.", "properties": {"work of separation": {"bar": "missed, with an error in a change of 1.18 J/m², against a bar of 0.45 and 1.44 for predicting no change", "least_change_taken_as_resolved": "1.45 J/m²"}, "contact potential": {"bar": "missed, with an error in a change of 0.41 eV, against a bar of 0.30 and 0.82 for predicting no change", "least_change_taken_as_resolved": "0.45 eV"}}}, "warnings": ["Nothing tests whether the two crystals would react, or whether this interface could be grown. Other faces, endings or oxygen contents can give very different values."], "substrate": {"formula": "Nb3Sn", "space_group": "Pm-3n", "lattice_lengths_A": [5.291, 5.291, 5.291], "face": "(100)", "cells_in_the_ending": 1, "outer_planes_before_relaxing": "Nb, Nb₂Sn at 1.3 Å, Nb at 2.6 Å", "bare_work_function_eV": 3.67}, "film": {"formula": "HfN", "space_group": "Fm-3m", "lattice_lengths_A": [4.514, 4.514, 4.514], "face": "(100)", "cells_in_the_ending": 1, "outer_planes_before_relaxing": "HfN, HfN at 2.3 Å", "note": "The lattice lengths are the unstrained crystal's, and the bare levels the strained film's.", "bare_work_function_eV": 2.2}, "fit": "5 cells of HfN(100) on 2 of Nb₃Sn(100), with [031] along [011], in 56.0 Å² and 100 atoms; the film is strained by +4.8% and +4.8% in the plane and −1.5% along its normal", "values": {"work_of_separation_J_per_m2": 2.89, "shortest_distance_across_A": 2.09, "contact_potential_eV": -1.48}, "standard_errors": {}, "definitions": {"work_of_separation_J_per_m2": "The energy to part the interface into two relaxed slabs, with the film still strained.", "shortest_distance_across_A": "The shortest distance between an atom of the substrate and one of the film.", "contact_potential_eV": "The film's work function less the substrate's, on the bare faces that join."}, "search": ["the learned potential PET-MAD, with D3's dispersion, relaxed 32 placings of 2 pairs of endings, and has a work of separation of 3.03 J/m² for this one", "Nb₃Sn ends, before relaxing and in one cell of its face, in Nb, Nb₂Sn at 1.3 Å, Nb at 2.6 Å", "HfN ends, before relaxing and in one cell of its face, in HfN, HfN at 2.3 Å"], "other_endings": ["in the same DFT with Nb₃Sn ending in Nb₂Sn, Nb at 1.3 Å, Nb₂Sn at 2.6 Å, which ranks 0.51 J/m² behind: contact potential −2.06 eV and work of separation 2.43 J/m² (its joined cell's furthest atom, of Nb, moved 0.79 Å)"], "bonding": "shortest distance across 2.09 Å (N–Nb, the film's atom first); contacts within 1.17 times their covalent radii and 0.7 Å of both atoms' shortest: N–Nb 7.1 per nm² at 2.09–2.37 Å, Hf–Nb 5.4 per nm² at 3.05–3.35 Å, Hf–Sn 5.4 per nm² at 3.08–3.58 Å", "structure": {"cell_A": [[5.291, 5.291, 0.0], [-5.291, 5.291, 0.0], [0.0, 0.0, 38.4]], "symbols": "Nb Nb Sn Nb Nb Nb Sn Nb Nb Nb Sn Nb Nb Nb Sn Nb Nb Nb Sn Nb Nb Nb Sn Nb Nb Nb Sn Nb Nb Nb Sn Nb Nb Nb Sn Nb Nb Nb Sn Nb Hf N Hf N Hf N Hf N Hf N Hf N Hf N Hf N Hf N Hf N Hf N Hf N Hf N Hf N Hf N Hf N Hf N Hf N Hf N Hf N Hf N Hf N Hf N Hf N Hf N Hf N Hf N Hf N Hf N Hf N", "substrate_atoms": 40, "positions_from_the_learned_potential_A": [[-4.05, 5.28, 7.05], [-1.25, 5.28, 7.06], [-2.65, 7.93, 6.75], [-0.0, 2.64, 8.08], [-2.65, 6.61, 9.45], [2.64, 3.97, 9.44], [0.0, 10.58, 9.59], [-0.0, 2.64, 10.8], [-3.97, 5.29, 12.13], [-1.32, 5.29, 12.13], [2.65, 2.65, 12.13], [0.01, 2.69, 13.48], [-2.62, 6.59, 14.73], [2.62, 3.99, 14.73], [5.29, 5.29, 14.66], [-0.03, 2.64, 16.06], [-3.83, 5.21, 17.12], [-1.25, 5.51, 18.11], [-2.64, 7.93, 17.29], [0.26, 1.74, 18.54], [1.24, 5.28, 7.05], [4.04, 5.28, 7.06], [2.64, 7.93, 6.75], [-0.0, 7.93, 8.08], [2.64, 6.61, 9.45], [-2.65, 3.97, 9.44], [0.0, 5.29, 9.59], [-0.0, 7.93, 10.8], [1.32, 5.29, 12.13], [3.97, 5.29, 12.13], [2.65, 7.94, 12.13], [-0.01, 7.89, 13.48], [2.61, 6.65, 14.83], [-2.62, 3.93, 14.83], [-0.0, 5.29, 14.93], [0.02, 7.94, 16.06], [1.25, 5.05, 18.12], [3.83, 5.36, 17.12], [2.64, 7.93, 17.73], [-0.26, 8.85, 18.54], [-1.59, 5.82, 31.49], [-2.65, 7.93, 31.65], [2.64, 2.64, 29.37], [-1.59, 5.82, 29.4], [-1.59, 5.82, 27.15], [2.64, 2.64, 27.15], [2.64, 2.64, 24.93], [-1.59, 5.82, 24.9], [-1.6, 5.82, 22.67], [-2.65, 7.93, 22.63], [2.64, 2.64, 20.35], [-1.58, 5.77, 20.41], [1.58, 4.76, 31.49], [0.53, 6.88, 31.65], [0.52, 6.88, 29.37], [1.58, 4.76, 29.4], [1.58, 4.76, 27.15], [0.52, 6.88, 27.15], [0.51, 6.87, 24.94], [1.58, 4.76, 24.9], [1.59, 4.76, 22.67], [0.52, 6.87, 22.67], [0.58, 6.9, 20.46], [1.57, 4.8, 20.41], [2.64, 7.93, 31.49], [-3.71, 4.76, 31.65], [-3.71, 4.76, 29.37], [2.64, 7.93, 29.4], [2.64, 7.94, 27.15], [-3.71, 4.76, 27.15], [-3.7, 4.77, 24.94], [2.64, 7.93, 24.96], [2.64, 7.93, 22.77], [-3.7, 4.77, 22.66], [-3.61, 4.72, 20.41], [2.64, 7.93, 20.65], [0.52, 1.58, 31.49], [-0.53, 3.7, 31.65], [-0.54, 3.7, 29.37], [0.53, 1.58, 29.4], [0.52, 1.59, 27.15], [-0.54, 3.7, 27.15], [-0.53, 3.71, 24.94], [0.53, 1.58, 24.93], [0.54, 1.58, 22.71], [-0.52, 3.71, 22.67], [-0.59, 3.68, 20.46], [0.54, 1.56, 20.6], [-0.53, 8.99, 31.49], [3.7, 5.82, 31.65], [3.7, 5.82, 29.37], [-0.53, 8.99, 29.4], [-0.54, 8.99, 27.15], [3.7, 5.82, 27.15], [3.69, 5.81, 24.94], [-0.54, 8.99, 24.93], [-0.55, 8.99, 22.71], [3.69, 5.81, 22.66], [3.6, 5.85, 20.41], [-0.55, 9.01, 20.6]], "relaxed_positions_A": [[-4.05, 5.28, 7.05], [-1.25, 5.28, 7.06], [-2.65, 7.93, 6.75], [-0.0, 2.64, 8.08], [-2.65, 6.61, 9.45], [2.64, 3.97, 9.44], [0.0, 10.58, 9.59], [-0.0, 2.64, 10.8], [-3.97, 5.29, 12.13], [-1.32, 5.29, 12.13], [2.65, 2.65, 12.13], [0.0, 2.71, 13.5], [-2.67, 6.6, 14.73], [2.67, 3.98, 14.73], [5.29, 5.29, 14.66], [-0.04, 2.62, 16.09], [-3.83, 5.19, 17.15], [-1.25, 5.52, 18.14], [-2.65, 7.93, 17.3], [0.26, 1.75, 18.57], [1.24, 5.28, 7.05], [4.04, 5.28, 7.06], [2.64, 7.93, 6.75], [-0.0, 7.93, 8.08], [2.64, 6.61, 9.45], [-2.65, 3.97, 9.44], [0.0, 5.29, 9.59], [-0.0, 7.93, 10.8], [1.32, 5.29, 12.13], [3.97, 5.29, 12.13], [2.65, 7.94, 12.13], [-0.0, 7.87, 13.5], [2.64, 6.65, 14.8], [-2.64, 3.93, 14.81], [-0.0, 5.29, 14.96], [0.03, 7.95, 16.09], [1.25, 5.04, 18.16], [3.83, 5.38, 17.15], [2.64, 7.93, 17.67], [-0.27, 8.83, 18.57], [-1.59, 5.81, 31.52], [-2.65, 7.93, 31.68], [2.64, 2.64, 29.4], [-1.59, 5.81, 29.43], [-1.59, 5.82, 27.18], [2.64, 2.64, 27.18], [2.64, 2.64, 24.96], [-1.59, 5.83, 24.94], [-1.6, 5.8, 22.69], [-2.65, 7.93, 22.67], [2.64, 2.64, 20.37], [-1.58, 5.79, 20.47], [1.58, 4.76, 31.52], [0.53, 6.87, 31.68], [0.52, 6.87, 29.4], [1.58, 4.76, 29.43], [1.58, 4.76, 27.18], [0.52, 6.87, 27.18], [0.53, 6.86, 24.96], [1.58, 4.74, 24.94], [1.59, 4.77, 22.68], [0.51, 6.86, 22.7], [0.56, 6.88, 20.49], [1.57, 4.78, 20.47], [2.64, 7.93, 31.52], [-3.71, 4.76, 31.68], [-3.71, 4.76, 29.4], [2.64, 7.93, 29.43], [2.64, 7.93, 27.18], [-3.71, 4.76, 27.18], [-3.71, 4.74, 24.95], [2.64, 7.93, 25.0], [2.64, 7.93, 22.79], [-3.71, 4.77, 22.68], [-3.58, 4.69, 20.45], [2.64, 7.93, 20.67], [0.52, 1.58, 31.52], [-0.53, 3.7, 31.68], [-0.54, 3.7, 29.4], [0.53, 1.58, 29.43], [0.52, 1.58, 27.18], [-0.54, 3.7, 27.18], [-0.55, 3.71, 24.96], [0.54, 1.59, 24.98], [0.52, 1.57, 22.73], [-0.52, 3.71, 22.7], [-0.58, 3.7, 20.49], [0.53, 1.59, 20.63], [-0.53, 8.99, 31.52], [3.7, 5.81, 31.68], [3.7, 5.82, 29.4], [-0.53, 8.99, 29.43], [-0.54, 8.99, 27.18], [3.7, 5.82, 27.18], [3.69, 5.83, 24.95], [-0.55, 8.99, 24.98], [-0.53, 9.0, 22.73], [3.7, 5.81, 22.69], [3.58, 5.88, 20.45], [-0.55, 8.99, 20.63]], "largest_force_eV_per_A": 0.056}, "run_times": ["structure search with the learned potential PET-MAD and D3 (100 atoms): 150 s on 16 vCPUs (AMD EPYC).", "r²SCAN+rVV10 relaxation of a slab in our DFT code, 5 runs (40 to 100 atoms): 52 to 212 s each on 16 vCPUs (AMD EPYC, Intel Xeon).", "r²SCAN+rVV10 single point of a slab in our DFT code, 5 runs (40 to 100 atoms): 20 to 220 s each on 16 vCPUs (AMD EPYC, Intel Xeon)."]}